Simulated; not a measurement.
{"formula": "RbSc(SeO3)2", "space_group": "P6_3mc", "property": "Seebeck coefficient against doping and temperature", "of": {"carriers": "holes"}, "method": {"name": "Boltzmann equation at a constant relaxation time, on HSE06's bands with spin–orbit coupling, as our own script fitted them to its levels and r²SCAN's", "program": "The DFT code and BoltzTraP2 26.3.1", "known_error": "In our only tests with gaps over 1 eV in r²SCAN, on three oxides and TiCoSb, whose gaps reach 2.2 eV, it fell short of all 14 measured coefficients, typically by a third."}, "notes": ["BoltzTraP2 interpolated the bands from 72 k-points that symmetry leaves distinct, and misses further points near the edges by about 2 meV.", "Each mass is that of one parabolic band with as many holes and the same conductivity or Seebeck coefficient.", "The values without an axis are for grains of all orientations side by side.", "While one sign of carrier conducts, the coefficient depends on how the relaxation time changes with energy, and not on its length. The second set of values has scattering in proportion to the density of states, which in doped crystals missed measurements by more, nearly always falling short, and sometimes had the wrong sign.", "Doping only moves the Fermi level in the static crystal's bands, which is crude at 10²¹ per cm³. Phonon drag and polarons are left out, and whether the crystal can be so doped or so heated isn't calculated.", "The remaining notes are on the crystal's structure and ground state.", "The gap in r²SCAN is typically 20 to 30% too narrow, by our tests."], "caution": "Some of these results are doubtful; see the notes after them.", "structure": {"cell": {"a": 5.622, "c": 12.263}, "sites": [["Rb", "2b", "1/3", "2/3", 0], ["Sc", "2b", "1/3", "2/3", 0.3092], ["Se", "2a", 0, 0, 0.3441], ["Se", "2b", "1/3", "2/3", 0.6527], ["O", "6c", 0.1559, 0.8441, 0.4084], ["O", "6c", 0.4904, 0.5096, 0.7119]], "relaxed_in": "r²SCAN", "starting_structure": "a measured one from the Crystallography Open Database"}, "values": {"net_doping_per_cm3": [1e+18, 1e+19, 1e+20, 1e+21], "seebeck_coefficient_microvolt_per_K": {"300 K": [678, 480, 282, 102], "600 K": [751, 552, 355, 163], "900 K": [790, 591, 393, 197]}, "seebeck_coefficient_with_scattering_by_density_of_states_microvolt_per_K": {"300 K": [650, 451, 252, 56], "600 K": [712, 514, 316, 124], "900 K": [765, 566, 369, 178]}, "seebeck_coefficient_by_axis_microvolt_per_K": {"a": {"300 K": [691, 492, 294, 99], "600 K": [748, 549, 351, 154], "900 K": [792, 594, 396, 201]}, "c": {"300 K": [669, 471, 273, 105], "600 K": [753, 555, 357, 169], "900 K": [788, 590, 391, 194]}}, "conductivity_over_relaxation_time_1e18_per_ohm_m_s": {"300 K": [0.0087, 0.087, 0.87, 7.8], "600 K": [0.0068, 0.067, 0.67, 5.9], "900 K": [0.0051, 0.051, 0.5, 4.5]}, "conductivity_over_relaxation_time_by_axis_1e18_per_ohm_m_s": {"a": {"300 K": [0.0054, 0.054, 0.54, 5.3], "600 K": [0.0043, 0.043, 0.42, 3.7], "900 K": [0.0032, 0.032, 0.32, 2.8]}, "c": {"300 K": [0.015, 0.15, 1.5, 13], "600 K": [0.012, 0.12, 1.2, 10], "900 K": [0.0089, 0.088, 0.88, 7.9]}}, "fermi_level_below_the_valence_band_top_eV": {"300 K": [-0.15, -0.09, -0.03, 0.06], "600 K": [-0.35, -0.23, -0.11, 0.03], "900 K": [-0.57, -0.4, -0.22, -0.02]}, "conductivity_mass_in_electron_masses": {"300 K": [3.2, 3.2, 3.2, 3.6], "600 K": [4.2, 4.2, 4.2, 4.8], "900 K": [5.5, 5.6, 5.6, 6.2]}, "seebeck_mass_in_electron_masses": {"300 K": [4.2, 4.2, 4.1, 3.7], "600 K": [3.7, 3.7, 3.6, 3.4], "900 K": [3.3, 3.3, 3.3, 3.1]}, "highest_power_factor_over_relaxation_time_1e10_W_per_m_K2_s": {"300 K": 9.4, "600 K": 16, "900 K": 18}, "doping_at_that_power_factor_per_cm3": {"300 K": 4e+20, "600 K": 8e+20, "900 K": 1e+21}, "seebeck_coefficient_at_that_power_factor_microvolt_per_K": {"300 K": 161, "600 K": 181, "900 K": 197}, "gap_of_these_bands_eV": 5.93}, "ground_state": {"method": "r²SCAN", "program": "dft", "energy_above_hull_meV_per_atom": 0, "magnetic_order": "none"}, "notes_on_the_results": {"notes": ["The bands are r²SCAN's, corrected by a fit to HSE06's own levels at 48 k-points. Near the edges the fit misses a point that is left out of it by about 17 meV, on average.", "The bands have a gap of 5.93 eV, against a gap of 4.72 eV in r²SCAN with spin–orbit coupling.", "Within 0.3 eV of their top, the valence bands have maxima at Γ (one valley) and at a point near k = (0.12, 0.08, 0.5) (one valley, in one spin–orbit branch, 0.11 eV lower). Here k is in the reciprocal axes of the conventional cell. Near the valence band's top the fit misses one of HSE06's own levels by 106 meV, so a valley there may be only the fit's, and the holes' masses and coefficients may be well off. Valleys with a barrier of under 15 meV between them count as one. Where the coupling parts the spins, a valley that is named for a point may lie beside it.", "The highest power factor is sought among the dopings of 10¹⁷ to 10²¹ per cm³ that give the coefficient the carriers' own sign, and leave the Fermi level within 0.5 eV of the gap. At 900 K it is still rising at one of those limits."]}, "run_times": {"this_property": ["r²SCAN+SOC single point with band energies, 5 runs (20 atoms, 32 k-points): from 14 s (bands at 3 k-points) to 67 s (bands at 75 k-points) on 16 vCPUs (AMD EPYC), summing to 2.3 min.", "Gaussian-process model of a hybrid's correction to the bands, 4 runs: 1 to 3 s each on 4 vCPUs (Intel Xeon), summing to 8 s.", "HSE06+SOC single point with band energies, 6 runs (20 atoms, 18 k-points, light settings): from 2.2 min (bands at 6 k-points) to 3.8 min (bands at 9 k-points) on 32 vCPUs (AMD EPYC), summing to 18 min.", "BoltzTraP2, band interpolation and Boltzmann transport (20 atoms, 44 bands, 72 irreducible k-points): 8 s on 4 vCPUs (Intel Xeon).", "BoltzTraP2, band interpolation and search for valleys (20 atoms, 44 bands, 72 irreducible k-points): 2 s on 4 vCPUs (Intel Xeon).", "Together these used 10 vCPU-hours."]}}